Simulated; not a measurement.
{"formula": "BaNb4O6", "space_group": "P4/mmm", "property": "a calculation that gave no result", "of": {"calculation": "a search for hops in a learned potential", "settings": {"ion": "O", "by": "interstitial"}}, "method": {"name": "a search for hops in a learned potential, for the crystal as relaxed in r²SCAN", "program": "UPET 0.3.1, and the DFT code"}, "structure": {"cell": {"a": 4.193, "c": 8.215}, "sites": [["Ba", "1a", 0, 0, 0], ["Nb", "2e", 0, 0.5, 0.5], ["Nb", "2h", 0.5, 0.5, 0.2536], ["O", "1b", 0, 0, 0.5], ["O", "1c", 0.5, 0.5, 0], ["O", "4i", 0, 0.5, 0.243]], "relaxed_in": "r²SCAN", "starting_structure": "a calculated one from the Materials Project"}, "ground_state": {"method": "r²SCAN", "program": "dft", "energy_above_hull_meV_per_atom": 0, "magnetic_order": "none"}, "notes_on_the_results": {"notes": ["No barrier is given for interstitial O, since the search in the learned potential failed to reach the saddle of a hop that may decide the barrier, and a second search, in PET-OMat, gave no sound path either. So DFT had no sound path to calculate. The search ran in the learned potential PET-MAD, in a supercell of 88 atoms that repeats every 11.7 Å, with the crystal's lattice held. The interstitial and its saddles were then relaxed again in a cell of 176 atoms (11.9 Å), whose energies are given. The interstitial can rest in several forms. Form A is at (0.50, 0.50, 0.50), with 6 Nb at 2.18 to 2.28 Å and 12 O at 2.94 to 3.00 Å. Form B, which is 1.52 eV higher, is a pair of O atoms 2.23 Å apart that share one O2 site. Form C, which is 1.67 eV higher, is at (0.19, 0.19, 0.33), with 3 Nb at 1.98 to 2.02 Å and 1 Ba at 2.84 Å. Form D, which is 2.69 eV higher, is a pair of O atoms 2.12 Å apart that share one O1 site. Energies are counted from the interstitial's lowest form. The interstitial's lowest hops are one from form C to form C, in which 2 atoms move together, by 1.67 and 1.67 Å, with its saddle at 2.30 eV; one from form C to form C, of 1.56 Å along a, at 2.46 eV; one from form B to form B, in which 3 atoms move together, by 1.96, 1.12 and 1.11 Å, at 2.88 eV; one from form B to form C, in which 3 atoms move together, by 2.22, 1.68 and 1.11 Å, at 2.90 eV in the smaller cell; one from form A to form C, of 2.34 Å along ⟨221⟩, at 2.91 eV. A saddle that is given only for the smaller cell couldn't be followed into the larger. Of 40 candidate hops, 20 were followed to a saddle, and 13 of those proved to be several hops in a row. As the potential relaxes them, without DFT, the hops that it followed to a saddle cross the crystal along ⟨110⟩ at 2.30 eV, which is at best an upper limit. That figure doesn't count as a value. Halfway along, and roughly relaxed by the potential in the smaller cell, one hop whose saddle wasn't reached lies at 1.75 eV. The search broke down there, so that is no result. Its band had its highest image at 51.65 eV when given up, which is no result either. The search was then repeated with PET-OMat as the potential. As the potential relaxes them, without DFT, the hops that it followed to a saddle cross the crystal in the ab plane at 1.38 eV, which is at best an upper limit. That figure doesn't count as a value. Halfway along, and roughly relaxed by the potential in the smaller cell, one hop whose saddle wasn't reached lies at 0.92 eV. The search broke down there, so that is no result. Its band had its highest image at 58.57 eV when given up, which is no result either. Every barrier, place, length and energy here, but the perfect crystal's, comes from structures that the learned potential relaxed and DFT didn't. Fixed settings of the search for hops, unless a run says otherwise: BFGS relaxes the defect's forms to 0.015 eV/Å or for 150 steps, whichever comes first. A band starts with 5 to 9 images between its ends, and has springs of 1 eV/Å² and the improved tangent. FIRE moves it to 0.3 eV/Å or for 25 steps, and then, with its top image climbing and looser limits for the others, to 0.04 eV/Å or for 80 steps. A band that passes a resting place is split there. A top image that hasn't settled is then moved on its own, by BFGS. A hop is given up if its ends relax to other places, if over 0.12 eV/Å is left on its top image, or if an atom jumps over 2.2 Å between images. In a larger cell BFGS relaxes each form and saddle to 0.01 eV/Å or for 110 steps, with a saddle kept from moving along its band. Any band still running 120 minutes into the search is stopped, and so is any relaxation at 180 minutes. Within one search, any second potential only recalculates the energies, with no atom moved, and its figures aren't given here."]}, "run_times": {"this_calculation": ["The learned potential PET-MAD, relaxations and nudged elastic bands for an interstitial's hops (89 atoms, at least 20 paths, minima and saddles relaxed again with 177 atoms): 81 min on 16 vCPUs (Intel Xeon).", "The learned potential PET-OMat, relaxations and nudged elastic bands for an interstitial's hops (89 atoms, at least 22 paths, minima and saddles relaxed again with 177 atoms): 94 min on 16 vCPUs (AMD EPYC).", "Together these used 47 vCPU-hours."]}}